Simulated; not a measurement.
{"material": "P2₁2₁2 Pd₇Se₄(010) on P4/mmm TiAl(110)", "family": "joints between two conductors", "design": {"substrate": "TiAl", "film": "Pd7Se4", "fit": 1}, "method": "One abrupt interface between two stoichiometric slabs in vacuum, at 0 K, with the film strained to the substrate. Indices are on the axes of each space group's standard setting. Each crystal was relaxed beforehand in r²SCAN+rVV10 in VASP. The learned potential PET-MAD ranked its faces and endings, and with D3 chose the arrangement, and but for magnetic metals and some other magnets set the film's thinning and inner displacements and each slab's far face, which DFT holds as they are. r²SCAN+rVV10 in our DFT code (PAW, 480 eV, dipole correction) relaxed up to 6 Å on each side of the interface, and the same atoms of each slab alone, for up to three pairs of endings. The values are those of the pair with the highest work of separation less the cost of its two cuts, which is the potential's less what the bare slabs gain in DFT.", "check_against_measurements": {"summary": "The works were compared with published values for 30 pairs. The 6 pairs of solid elements, whose values rest on estimated surface energies, were 0.27 J/m² off (root mean square), but the 24 of a metal on a carbide, nitride or boride, mostly measured as liquid drops and then raised by 28% (the median by which the solid metals' calculated surface energies exceed their liquids' measured surface tensions), were 1.3 J/m² too high on average, and their differences hardly beat predicting none (1.15 against 1.26 J/m²). The work functions of 41 faces, nearly all of elements, were 0.31 eV off, and 0.11 eV too low on average. Works between other compounds, and the distance, are unchecked. About a fifth of the library was added after this comparison: most of its magnets, ordered alloys and semimetals, every crystal of over 24 atoms, and those with Pr, Nd or a noble gas.", "properties": {"work of separation": {"bar": "missed, with an error in a change of 1.18 J/m², against a bar of 0.45 and 1.44 for predicting no change", "least_change_taken_as_resolved": "1.45 J/m²"}, "contact potential": {"bar": "missed, with an error in a change of 0.41 eV, against a bar of 0.30 and 0.82 for predicting no change", "least_change_taken_as_resolved": "0.45 eV"}}}, "warnings": ["Nothing tests whether the two crystals would react, or whether this interface could be grown. Other faces, endings or oxygen contents can give very different values."], "caution": "Some of these results are doubtful; see the notes after them.", "substrate": {"formula": "TiAl", "space_group": "P4/mmm", "lattice_lengths_A": [2.806, 2.806, 4.061], "face": "(110)", "cells_in_the_ending": 1, "outer_planes_before_relaxing": "TiAl, TiAl at 2.0 Å", "bare_work_function_eV": 4.19}, "film": {"formula": "Pd7Se4", "space_group": "P2_12_12", "lattice_lengths_A": [6.988, 10.298, 5.315], "face": "(010)", "cells_in_the_ending": 1, "outer_planes_before_relaxing": "Pd, Pd at 0.5 Å, PdSe₂ at 1.4 Å, Pd at 2.2 Å", "note": "The lattice lengths are the unstrained crystal's, and the bare levels the strained film's.", "bare_work_function_eV": 5.13}, "fit": "3 cells of Pd₇Se₄(010) on 7 of TiAl(110), with [10-1] along [1-1-2], in 112.8 Å² and 183 atoms; the film is strained by +4.2% and −2.9% in the plane and −1.2% along its normal", "values": {"work_of_separation_J_per_m2": 3.14, "shortest_distance_across_A": 2.48, "contact_potential_eV": 0.93}, "standard_errors": {}, "definitions": {"work_of_separation_J_per_m2": "The energy to part the interface into two relaxed slabs, with the film still strained.", "shortest_distance_across_A": "The shortest distance between an atom of the substrate and one of the film.", "contact_potential_eV": "The film's work function less the substrate's, on the bare faces that join."}, "search": ["the learned potential PET-MAD, with D3's dispersion, relaxed 32 placings of 2 pairs of endings, and has a work of separation of 3.49 J/m² for this one", "TiAl ends, before relaxing and in one cell of its face, in TiAl, TiAl at 2.0 Å", "Pd₇Se₄ ends, before relaxing and in one cell of its face, in Pd, Pd at 0.5 Å, PdSe₂ at 1.4 Å, Pd at 2.2 Å", "TiAl's (110) is (100) on the fcc-like axes that are often used for it", "Pd₇Se₄ is chiral, and the search may have laid it in either hand"], "other_endings": ["in the same DFT with Pd₇Se₄ ending in PdSe, PdSe at 0.6 Å, Pd at 1.5 Å, Pd at 2.0 Å, which ranks 0.16 J/m² behind: contact potential +1.05 eV and work of separation 3.03 J/m² (its joined cell's furthest atom, of Pd, moved 1.93 Å; less sure, for a rearranged joined cell)"], "bonding": "shortest distance across 2.48 Å (Se–Ti, the film's atom first); contacts within 1.17 times their covalent radii and 0.7 Å of both atoms' shortest: Se–Ti 6.2 per nm² at 2.48–2.88 Å, Pd–Al 15.1 per nm² at 2.48–3.03 Å, Pd–Ti 16.0 per nm² at 2.49–3.14 Å, Se–Al 2.7 per nm² at 2.57–2.76 Å", "structure": {"cell_A": [[3.969, 8.123, 0.0], [-11.906, 4.061, 0.0], [0.0, 0.0, 38.4]], "symbols": "Ti Al Ti Al Ti Al Ti Al Ti Al Ti Al Ti Al Ti Al Ti Al Ti Al Ti Al Ti Al Ti Al Ti Al Ti Al Ti Al Ti Al Ti Al Ti Al Ti Al Ti Al Ti Al Ti Al Ti Al Ti Al Ti Al Ti Al Ti Al Ti Al Ti Al Ti Al Ti Al Ti Al Ti Al Ti Al Ti Al Ti Al Ti Al Ti Al Ti Al Ti Al Ti Al Se Pd Pd Se Pd Pd Pd Se Se Pd Pd Se Pd Pd Se Pd Pd Pd Se Se Pd Pd Se Pd Pd Se Pd Pd Pd Se Se Pd Pd Se Pd Pd Se Pd Pd Pd Se Se Pd Pd Se Pd Pd Se Pd Pd Pd Se Se Pd Pd Se Pd Pd Se Pd Pd Pd Se Se Pd Pd Se Pd Pd Se Pd Pd Pd Se Se Pd Pd Se Pd Pd Se Pd Pd Pd Se Se Pd Pd Se Pd Pd Se Pd Pd Pd Se Se Pd Pd", "substrate_atoms": 84, "positions_from_the_learned_potential_A": [[-5.96, 4.06, 6.52], [-3.97, 6.09, 6.52], [-7.94, 4.06, 8.49], [-5.95, 6.09, 8.45], [-5.95, 4.06, 10.46], [-7.94, 6.09, 10.45], [-7.95, 4.06, 12.45], [-5.96, 6.09, 12.42], [-5.92, 4.04, 14.38], [-7.92, 6.07, 14.43], [-7.91, 4.03, 16.34], [-5.89, 6.1, 16.36], [-5.96, 8.12, 6.52], [-3.97, 10.15, 6.52], [-7.94, 8.12, 8.49], [-5.95, 10.15, 8.45], [-5.95, 8.12, 10.46], [-7.94, 10.15, 10.45], [-7.94, 8.11, 12.42], [-5.96, 10.16, 12.44], [-5.95, 8.14, 14.39], [-7.95, 10.15, 14.45], [-7.83, 8.06, 16.42], [-6.06, 10.13, 16.44], [-1.99, 4.06, 6.52], [-0.0, 6.09, 6.52], [-3.97, 4.06, 8.49], [-1.98, 6.09, 8.45], [-1.98, 4.06, 10.46], [-3.97, 6.09, 10.45], [-3.98, 4.08, 12.38], [-1.98, 6.12, 12.39], [-2.0, 4.11, 14.27], [-3.97, 6.12, 14.36], [-3.82, 4.13, 16.32], [-1.99, 6.16, 16.34], [-1.99, 8.12, 6.52], [-3.97, 2.03, 6.52], [-3.97, 8.12, 8.49], [-1.98, 10.15, 8.45], [-1.98, 8.12, 10.46], [-3.97, 10.15, 10.45], [-3.97, 8.15, 12.42], [-5.96, 2.03, 12.41], [-1.94, 8.14, 14.37], [-3.97, 10.16, 14.43], [-3.92, 8.16, 16.35], [-1.81, 10.09, 16.3], [-9.93, 4.06, 6.52], [-7.94, 6.09, 6.52], [-7.94, 12.18, 8.49], [-9.92, 6.09, 8.45], [-9.92, 4.06, 10.46], [-0.0, 2.03, 10.45], [-7.93, 12.17, 12.42], [-9.92, 6.07, 12.44], [-9.98, 4.06, 14.47], [-0.02, 2.02, 14.36], [3.64, 8.22, 16.56], [-9.93, 6.13, 16.3], [1.98, 4.06, 6.52], [-7.94, 10.15, 6.52], [0.0, 4.06, 8.49], [1.98, 6.09, 8.45], [1.98, 4.06, 10.46], [-0.0, 6.09, 10.45], [0.01, 4.06, 12.39], [2.0, 6.08, 12.42], [-9.91, 8.09, 14.39], [0.01, 6.11, 14.37], [-0.16, 4.08, 16.24], [2.0, 5.97, 16.35], [1.98, 8.12, 6.52], [-0.0, 2.03, 6.52], [0.0, 8.12, 8.49], [-1.98, 2.03, 8.45], [1.98, 8.12, 10.46], [-3.97, 2.03, 10.45], [0.01, 8.11, 12.38], [-1.98, 2.02, 12.4], [1.98, 8.1, 14.37], [-3.96, 2.03, 14.31], [0.16, 8.1, 16.47], [-2.07, 2.11, 16.17], [-7.43, 9.89, 31.88], [2.49, 7.23, 31.6], [-8.7, 7.93, 31.2], [0.48, 8.58, 31.34], [0.91, 5.3, 30.39], [-11.62, 4.47, 29.94], [-10.31, 6.93, 29.03], [-7.72, 7.63, 28.99], [2.56, 6.74, 29.17], [-7.25, 9.99, 28.2], [0.65, 7.11, 27.75], [1.33, 4.04, 26.81], [-1.91, 1.3, 26.73], [2.7, 6.04, 26.24], [-11.79, 4.08, 26.22], [-7.0, 8.6, 25.33], [0.36, 8.17, 24.86], [-7.59, 11.08, 23.96], [1.73, 6.32, 23.92], [-8.59, 7.2, 24.09], [1.23, 3.96, 23.14], [-0.06, 1.49, 22.71], [-7.43, 9.87, 21.73], [2.55, 7.35, 21.76], [-8.78, 7.85, 21.16], [0.58, 8.78, 21.32], [1.29, 5.56, 20.2], [-0.05, 0.59, 19.84], [1.84, 3.95, 17.95], [-7.73, 7.53, 18.89], [1.96, 7.64, 18.56], [-7.98, 10.12, 18.27], [-0.08, 6.03, 17.97], [-0.82, 4.48, 31.88], [-2.8, 5.88, 31.6], [-2.09, 2.51, 31.2], [-4.81, 7.23, 31.34], [-4.38, 3.94, 30.39], [-1.04, 7.18, 29.94], [-3.7, 1.52, 29.03], [-1.11, 2.21, 28.99], [-2.73, 5.39, 29.17], [-0.64, 4.58, 28.2], [-4.65, 5.76, 27.75], [-3.96, 2.69, 26.81], [-3.23, 8.06, 26.73], [-2.59, 4.69, 26.24], [-1.21, 6.79, 26.22], [-0.38, 3.18, 25.33], [-4.93, 6.81, 24.86], [-0.97, 5.66, 23.96], [-3.56, 4.97, 23.92], [-1.98, 1.79, 24.09], [-4.06, 2.61, 23.14], [-1.39, 8.22, 22.67], [-0.53, 4.56, 21.56], [-2.71, 5.78, 21.68], [-1.96, 2.63, 21.03], [-4.72, 7.18, 21.28], [-4.3, 3.84, 20.13], [-1.27, 8.95, 19.74], [-3.78, 2.09, 17.98], [-0.27, 2.42, 18.15], [-2.0, 6.57, 19.46], [-2.09, 4.15, 18.47], [-4.02, 6.1, 18.09], [-6.11, 3.12, 31.88], [-8.09, 4.53, 31.6], [-3.41, 9.28, 31.2], [-10.1, 5.87, 31.34], [-5.7, 10.71, 30.39], [-6.33, 5.82, 29.94], [-5.02, 8.28, 29.03], [-2.43, 8.98, 28.99], [-8.03, 4.04, 29.17], [-5.93, 3.22, 28.2], [-9.94, 4.41, 27.75], [-5.29, 9.46, 26.81], [-8.53, 6.71, 26.73], [-7.88, 3.33, 26.24], [-6.5, 5.43, 26.22], [-1.7, 9.95, 25.33], [-10.22, 5.46, 24.86], [-6.26, 4.31, 23.96], [-8.86, 3.61, 23.92], [-3.3, 8.56, 24.09], [-5.39, 9.38, 23.14], [-6.65, 6.84, 22.7], [-6.02, 3.16, 21.71], [-8.14, 4.49, 21.71], [-3.56, 9.38, 21.17], [-10.17, 5.76, 21.19], [-5.84, 10.86, 20.23], [-6.22, 5.85, 19.93], [-5.56, 8.61, 18.48], [-3.24, 9.48, 18.35], [-8.03, 4.27, 19.18], [-5.86, 3.99, 17.83], [-10.04, 4.14, 17.75]], "relaxed_positions_A": [[-5.96, 4.06, 6.52], [-3.97, 6.09, 6.52], [-7.94, 4.06, 8.49], [-5.95, 6.09, 8.45], [-5.95, 4.06, 10.46], [-7.94, 6.09, 10.45], [-7.95, 4.06, 12.45], [-5.96, 6.09, 12.44], [-5.91, 4.03, 14.39], [-7.92, 6.07, 14.47], [-7.93, 4.03, 16.36], [-5.88, 6.09, 16.35], [-5.96, 8.12, 6.52], [-3.97, 10.15, 6.52], [-7.94, 8.12, 8.49], [-5.95, 10.15, 8.45], [-5.95, 8.12, 10.46], [-7.94, 10.15, 10.45], [-7.94, 8.11, 12.43], [-5.97, 10.17, 12.45], [-5.97, 8.16, 14.39], [-7.97, 10.15, 14.49], [-7.84, 8.07, 16.45], [-6.07, 10.12, 16.49], [-1.99, 4.06, 6.52], [-0.0, 6.09, 6.52], [-3.97, 4.06, 8.49], [-1.98, 6.09, 8.45], [-1.98, 4.06, 10.46], [-3.97, 6.09, 10.45], [-3.98, 4.08, 12.37], [-1.98, 6.11, 12.4], [-2.0, 4.09, 14.28], [-3.97, 6.12, 14.37], [-3.83, 4.1, 16.33], [-2.01, 6.16, 16.32], [-1.99, 8.12, 6.52], [-3.97, 2.03, 6.52], [-3.97, 8.12, 8.49], [-1.98, 10.15, 8.45], [-1.98, 8.12, 10.46], [-3.97, 10.15, 10.45], [-3.98, 8.15, 12.41], [-5.96, 2.03, 12.41], [-1.95, 8.15, 14.37], [-3.98, 10.16, 14.44], [-3.95, 8.17, 16.37], [-1.83, 10.1, 16.33], [-9.93, 4.06, 6.52], [-7.94, 6.09, 6.52], [-7.94, 12.18, 8.49], [-9.92, 6.09, 8.45], [-9.92, 4.06, 10.46], [-0.0, 2.03, 10.45], [-7.93, 12.17, 12.42], [-9.92, 6.07, 12.46], [-10.0, 4.05, 14.49], [-0.03, 2.02, 14.39], [3.61, 8.2, 16.64], [-9.93, 6.12, 16.33], [1.98, 4.06, 6.52], [-7.94, 10.15, 6.52], [0.0, 4.06, 8.49], [1.98, 6.09, 8.45], [1.98, 4.06, 10.46], [-0.0, 6.09, 10.45], [0.02, 4.07, 12.39], [2.0, 6.08, 12.44], [-9.92, 8.11, 14.41], [0.01, 6.11, 14.39], [-0.16, 4.1, 16.29], [1.98, 5.96, 16.39], [1.98, 8.12, 6.52], [-0.0, 2.03, 6.52], [0.0, 8.12, 8.49], [-1.98, 2.03, 8.45], [1.98, 8.12, 10.46], [-3.97, 2.03, 10.45], [0.01, 8.11, 12.37], [-1.98, 2.02, 12.4], [1.98, 8.1, 14.4], [-3.96, 2.02, 14.33], [0.14, 8.11, 16.47], [-2.08, 2.11, 16.22], [-7.42, 9.88, 31.94], [2.51, 7.23, 31.66], [-8.69, 7.92, 31.26], [0.49, 8.57, 31.4], [0.92, 5.29, 30.45], [-11.61, 4.46, 30.0], [-10.3, 6.92, 29.09], [-7.71, 7.62, 29.05], [2.57, 6.73, 29.23], [-7.24, 9.98, 28.26], [0.66, 7.1, 27.81], [1.34, 4.04, 26.87], [-1.9, 1.29, 26.79], [2.71, 6.03, 26.3], [-11.78, 4.07, 26.28], [-6.98, 8.59, 25.39], [0.37, 8.16, 24.92], [-7.57, 11.07, 24.02], [1.74, 6.31, 23.98], [-8.58, 7.19, 24.15], [1.24, 3.95, 23.2], [-0.06, 1.5, 22.75], [-7.4, 9.89, 21.77], [2.56, 7.36, 21.82], [-8.8, 7.87, 21.23], [0.6, 8.78, 21.37], [1.35, 5.6, 20.17], [-0.03, 0.56, 19.88], [1.84, 3.93, 17.99], [-7.74, 7.53, 18.94], [2.0, 7.59, 18.61], [-7.97, 10.06, 18.32], [-0.11, 6.05, 17.96], [-0.8, 4.47, 31.94], [-2.79, 5.87, 31.66], [-2.08, 2.5, 31.26], [-4.8, 7.22, 31.4], [-4.37, 3.94, 30.45], [-1.03, 7.17, 30.0], [-3.69, 1.51, 29.09], [-1.09, 2.2, 29.05], [-2.72, 5.38, 29.23], [-0.62, 4.57, 28.26], [-4.63, 5.75, 27.81], [-3.95, 2.68, 26.87], [-3.22, 8.06, 26.79], [-2.58, 4.68, 26.3], [-1.2, 6.78, 26.28], [-0.37, 3.17, 25.39], [-4.92, 6.8, 24.92], [-0.96, 5.66, 24.02], [-3.55, 4.96, 23.98], [-1.96, 1.78, 24.15], [-4.05, 2.6, 23.2], [-1.39, 8.19, 22.71], [-0.5, 4.61, 21.63], [-2.72, 5.79, 21.75], [-1.96, 2.67, 21.1], [-4.72, 7.2, 21.32], [-4.27, 3.9, 20.17], [-1.23, 8.76, 19.75], [-3.82, 2.08, 18.0], [-0.29, 2.37, 18.17], [-2.06, 6.43, 19.5], [-2.07, 4.11, 18.49], [-4.02, 6.1, 18.02], [-6.09, 3.11, 31.94], [-8.08, 4.52, 31.66], [-3.4, 9.27, 31.26], [-10.09, 5.86, 31.4], [-5.69, 10.7, 30.45], [-6.32, 5.81, 30.0], [-5.01, 8.28, 29.09], [-2.42, 8.97, 29.05], [-8.01, 4.03, 29.23], [-5.92, 3.22, 28.26], [-9.92, 4.4, 27.81], [-5.27, 9.45, 26.87], [-8.51, 6.7, 26.79], [-7.87, 3.33, 26.3], [-6.49, 5.42, 26.28], [-1.69, 9.94, 25.39], [-10.21, 5.45, 24.92], [-6.25, 4.3, 24.02], [-8.84, 3.6, 23.98], [-3.29, 8.55, 24.15], [-5.37, 9.37, 23.2], [-6.66, 6.86, 22.73], [-5.99, 3.18, 21.75], [-8.09, 4.49, 21.76], [-3.49, 9.37, 21.23], [-10.14, 5.74, 21.24], [-5.77, 10.84, 20.26], [-6.17, 5.86, 19.92], [-5.55, 8.58, 18.54], [-3.21, 9.4, 18.39], [-8.02, 4.29, 19.22], [-5.9, 4.02, 17.82], [-10.04, 4.11, 17.78]], "largest_force_eV_per_A": 0.024}, "notes_on_the_results": {"warnings": ["The joined cell has rearranged, moving an atom of Pd in Pd₇Se₄ by 1.7 Å, and another search could end elsewhere.", "Alone, the slab of Pd₇Se₄ has rearranged, moving an atom of Pd by 3.9 Å. Its bare levels are that slab's, and the work is measured against it."]}, "run_times": ["structure search with the learned potential PET-MAD and D3 (183 atoms): 440 s on 16 vCPUs (AMD EPYC).", "r²SCAN+rVV10 relaxation of a slab in our DFT code, 5 runs (84 to 183 atoms): 39 to 1,540 s each on 16 vCPUs (AMD EPYC, Intel Xeon).", "r²SCAN+rVV10 single point of a slab in our DFT code, 2 runs (183 atoms): 349 to 350 s each on 60 vCPUs (AMD EPYC).", "r²SCAN+rVV10 single point of a slab in our DFT code, 3 runs (84 to 99 atoms): 65 to 517 s each on 16 vCPUs (AMD EPYC, Intel Xeon)."]}